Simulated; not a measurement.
{"formula": "Cs11Tl6Cl29", "space_group": "C2/m", "property": "effective masses", "method": {"name": "r²SCAN+rVV10 without spin–orbit coupling or phonons, as the bare bands' conductivity masses, averaged over each edge's carriers at 300 K", "program": "The DFT code and BoltzTraP2 26.3.1", "known_error": "We have no test on bands as narrow as its holes', whose masses depend strongly on the functional, and whose real carriers often hop as small polarons, while in our tests the electrons' masses of 12 semiconductors were 8% off HSE06's."}, "notes": ["A carrier's mass is the harmonic mean over directions.", "The distance to the next band is the least at one k-point, among the states within 0.1 eV of the edge.", "Values are capped at 50 mₑ. A heavier mass is only rough, and the interpolation's noise can make it far too light.", "Coordinates of k are in the reciprocal axes of the conventional cell.", "The remaining notes are on the crystal's structure and ground state.", "The gap of a halide in r²SCAN+rVV10 is typically 25 to 35% too narrow, by our tests."], "values": {"electron_mass_mₑ": 0.79, "electron_masses_by_direction_mₑ": {"along b": 0.47, "along c": 0.6, "along a": "over 50"}, "electron_density_of_states_mass_mₑ": 0.92, "effective_density_of_conduction_states_at_300_K_per_cm3": 2.2e+19, "conduction_bottom_at": "Γ", "distance_to_the_next_conduction_band_eV": 0.56, "hole_mass_mₑ": 4.3, "hole_masses_by_direction_mₑ": {"along b": 1.8, "along c": 6.5, "along a": "over 50"}, "hole_density_of_states_mass_mₑ": 4.6, "effective_density_of_valence_states_at_300_K_per_cm3": 2.5e+20, "valence_top_at": "zone-boundary point k = (1, 0, −0.5)", "distance_to_the_next_valence_band_eV": 0.0}, "structure": {"cell": {"a": 42.363, "b": 7.409, "c": 9.186, "beta": 90.72}, "sites": [["Cs", "2a", 0, 0, 0], ["Cs", "4i", 0.0971, 0, 0.3453], ["Cs", "4i", 0.2146, 0, 0.8006], ["Cs", "4i", 0.3193, 0, 0.5559], ["Cs", "4i", 0.3532, 0, 0.0062], ["Cs", "4i", 0.45, 0, 0.3371], ["Tl", "4i", 0.1039, 0, 0.8178], ["Tl", "4i", 0.2288, 0, 0.2953], ["Tl", "4i", 0.4496, 0, 0.8147], ["Cl", "2b", 0, 0.5, 0], ["Cl", "4f", 0.25, 0.25, 0.5], ["Cl", "4i", 0.0525, 0, 0.6852], ["Cl", "4i", 0.144, 0, 0.0168], ["Cl", "4i", 0.1783, 0, 0.4384], ["Cl", "4i", 0.2861, 0, 0.2157], ["Cl", "4i", 0.3969, 0, 0.6727], ["Cl", "8j", 0.0253, 0.2516, 0.3311], ["Cl", "8j", 0.073, 0.2566, 0.0036], ["Cl", "8j", 0.1268, 0.261, 0.6748], ["Cl", "8j", 0.2131, 0.2629, 0.1339]], "relaxed_in": "r²SCAN+rVV10", "starting_structure": "a measured one from the Crystallography Open Database"}, "ground_state": {"method": "r²SCAN+rVV10", "program": "dft", "energy_above_hull_meV_per_atom": 0, "magnetic_order": "none"}, "notes_on_the_results": {"notes": ["Electrons, whose edge lies at Γ: 0.47 mₑ along b, 0.60 along c and 58 along a, with a harmonic mean of 0.79. Their density-of-states mass, with all bands and valleys, is 0.92 mₑ. At the edge's own wavevector, the next band lies 0.63 eV higher. Among the states within 0.1 eV of the edge, that vertical distance falls to about 0.56 eV.", "Holes, whose edge lies at the zone-boundary point k = (1, 0, −0.5): 1.82 mₑ along b, 6.47 along c and over 600 along a, with a harmonic mean of 4.25. Their density-of-states mass, with all bands and valleys, is 4.58 mₑ. At the edge's own wavevector, the next band lies 0.08 eV lower. Among the states within 0.1 eV of the edge, that vertical distance falls to zero."]}, "run_times": {"this_property": ["r²SCAN+rVV10 single point with band energies, 5 runs (46 atoms, 9 k-points): from 20 s (bands at 16 k-points) to 3.9 min (bands at 125 k-points) on 16 vCPUs, summing to 10 min.", "BoltzTraP2, band interpolation and Boltzmann transport (46 atoms, 22 bands, 347 irreducible k-points): 4 s on 4 vCPUs (Intel Xeon).", "Together these used 2.8 vCPU-hours."]}}